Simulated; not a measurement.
{"formula": "MgCoFe4O8", "space_group": "R3m", "property": "a calculation that gave no result", "of": {"calculation": "magnetocrystalline anisotropy", "settings": {"functional": "r2SCAN", "self-consistent": false}}, "method": {"name": "magnetocrystalline anisotropy, for the crystal as relaxed in r²SCAN+U (U = 2.3 eV on Co and 2.5 eV on Fe)", "program": "dft"}, "notes": ["The remaining notes are on the crystal's structure and ground state.", "In our tests on oxides, the gap in r²SCAN with a U missed measured ones by 0.5 eV on average, and was about as often too wide as too narrow.", "r²SCAN+U can choose the wrong magnetic order, or give one to a crystal that really has none."], "structure": {"cell": {"a": 5.946, "c": 14.593}, "sites": [["Mg", "3a", 0, 0, 0], ["Co", "3a", 0, 0, 0.3772], ["Fe", "3a", 0, 0, 0.6217], ["Fe", "9b", 0.1691, 0.8309, 0.8318], ["O", "3a", 0, 0, 0.2417], ["O", "3a", 0, 0, 0.7538], ["O", "9b", 0.1545, 0.8455, 0.0888], ["O", "9b", 0.1745, 0.8255, 0.5783]], "relaxed_in": "r²SCAN+U (U = 2.3 eV on Co and 2.5 eV on Fe)", "starting_structure": "a calculated one from the Materials Project"}, "ground_state": {"method": "r²SCAN+U", "program": "dft", "energy_above_hull_meV_per_atom": 13, "magnetic_order": "ferrimagnetic"}, "notes_on_the_results": {"notes": ["The anisotropy is not settled, since the spins' response to spin–orbit coupling comes out unstable. An unstable response may be the method's fault, or the calculated collinear order may be no minimum."]}, "run_times": {"this_calculation": ["r²SCAN single point with force-theorem magnetic anisotropy, stopped by an error, 3 runs (14 atoms, 4×4×4 k-mesh, spin-polarised): 24 to 43 s each on 16 vCPUs (AMD EPYC), summing to 94 s."]}}